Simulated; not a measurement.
{"material": "amorphous Sr₀.₈Hf₀.₂O₁.₂ on 4H-SiC", "family": "amorphous insulators on GaN and silicon carbide", "design": {"channel": "4H-SiC", "host": "Sr", "guest": "Hf", "share": 0.2, "nitrogen": 0}, "what": "one cell of amorphous Sr₀.₈Hf₀.₂O₁.₂", "formula": "Hf9Sr36O54", "method": "Quenched from the melt with the learned potential PET-MAD, which also gave the vibrations, and relaxed with its cell in r²SCAN (our DFT code). The gap with vibrations is from one snapshot, so its difference from the gap at rest is noisy. A gap is at Γ. It passes over one filled level for every 20 anions, and up to as many empty ones that are spread over fewer than ten atoms. Our DFT code is version 0.2.0, and VASP is version 6.6.1, in our patched build r10. PET-MAD gives forces in two ways, as the gradient of its energy and by a quicker direct prediction, which needn't agree with it. This cell was quenched with the gradient, and the glasses in the method's own check against measurements with the direct forces. The optical permittivity is from r²SCAN in VASP.", "check_against_measurements": {"summary": "Barriers for holes were compared with 18 photoemission values from three groups, mostly of simple oxides on GaN. A change of insulator within one group's values was 0.63 eV off, against 1.03 eV for predicting no change, but among the metal oxides alone it was hardly better than predicting no change. Barriers for electrons failed the same check (1.6 eV off, no better than no change), and oxynitrides, the interface's own dipole and the other properties are unchecked.", "properties": {"barrier for holes": {"bar": "missed, with an error in a change of 0.63 eV, where 0.5 was allowed and predicting no change gives 1.03", "least_change_taken_as_resolved": "0.65 eV"}}, "failed": {"barrier for electrons": "an error in a change of 1.63 eV, against a bar of 0.50 and 1.60 for predicting no change"}}, "known_limit": "Against 12 measured cases on GaN and SiC, ten of this method's conduction edges were within about 0.8 eV, as often high as low. MgO's was about 3 eV too low, and that of an oxide of Al and Ti 1.5 eV too high. So a change in the barrier for electrons between insulators was no better than predicting none.", "caveats": ["By our own rule, a cell is partly crystallised if its cations' strongest Bragg peak is over half a perfect crystal's. Glassy ones have 0.15 to 0.4 of it, and some lie between.", "The hybrid's gaps of these glasses can miss those of real films by about 2 eV either way. Silica's is 9.9 eV against a measured 8.9 (Afanas'ev and Stesmans, 2000), and MgO's barriers on GaN are 2.3 eV for holes and 0.1 for electrons, against a measured 1.2 and 2.8 (Supardan and colleagues, 2019)."], "quench_ps": 13.8, "partly_crystallised": false, "density_g_cm3": 4.988, "optical_permittivity_zz": 3.257, "gap_ev": {"r2scan": 2.698, "hse06": 3.633, "dielectric_dependent_pbe0": 4.834, "dielectric_dependent_pbe0_with_vibrations": 4.756}, "cations": {"Hf": {"anions_around": 5.111, "median_bond_angstrom": 2.046}, "Sr": {"anions_around": 5.333, "median_bond_angstrom": 2.521}}, "largest_force_left_ev_angstrom": 0.029, "structure_from_learned_potential": {"lattice_angstrom": [[12.331, 0.0, 0.0], [0.0, 12.331, 0.0], [0.0, 0.0, 12.331]], "sites_fractional": [["O", 0.5879, 0.1883, 0.2193], ["Sr", 0.7326, 0.5637, 0.2199], ["Sr", 0.8576, 0.2632, 0.2846], ["Sr", 0.8987, 0.684, 0.418], ["Sr", 0.0193, 0.7318, 0.1608], ["O", 0.5567, 0.0822, 0.5158], ["Sr", 0.285, 0.9125, 0.738], ["Sr", 0.6912, 0.0164, 0.8745], ["Hf", 0.2607, 0.6819, 0.8987], ["Sr", 0.1412, 0.4525, 0.3724], ["O", 0.1839, 0.8376, 0.2445], ["O", 0.1082, 0.0679, 0.1183], ["Sr", 0.2194, 0.9172, 0.0665], ["Sr", 0.2117, 0.2384, 0.2043], ["O", 0.2438, 0.5369, 0.8305], ["O", 0.5647, 0.2931, 0.4125], ["O", 0.1538, 0.3362, 0.0452], ["O", 0.4334, 0.3453, 0.6204], ["Sr", 0.4025, 0.5648, 0.4764], ["O", 0.875, 0.6784, 0.0192], ["Sr", 0.6958, 0.2706, 0.0606], ["Hf", 0.8544, 0.4953, 0.6517], ["O", 0.368, 0.6169, 0.0239], ["O", 0.6041, 0.8291, 0.9411], ["O", 0.5045, 0.3537, 0.0347], ["Sr", 0.7766, 0.5509, 0.9084], ["O", 0.7734, 0.1326, 0.4085], ["Sr", 0.9588, 0.0627, 0.7792], ["O", 0.1712, 0.7596, 0.7865], ["Sr", 0.7687, 0.2775, 0.7746], ["O", 0.1623, 0.9309, 0.5133], ["O", 0.9152, 0.603, 0.7544], ["Sr", 0.7998, 0.949, 0.3027], ["O", 0.32, 0.3842, 0.3129], ["Sr", 0.3666, 0.25, 0.4549], ["O", 0.8746, 0.951, 0.9504], ["O", 0.592, 0.2209, 0.8503], ["Sr", 0.7633, 0.8145, 0.0759], ["O", 0.3115, 0.9888, 0.912], ["Sr", 0.4575, 0.0476, 0.179], ["O", 0.2182, 0.5305, 0.5399], ["Sr", 0.4063, 0.9577, 0.4429], ["Sr", 0.5551, 0.7403, 0.7403], ["O", 0.3494, 0.1769, 0.0705], ["Sr", 0.2584, 0.379, 0.6843], ["O", 0.0423, 0.2835, 0.3309], ["Hf", 0.1773, 0.0879, 0.5934], ["O", 0.575, 0.5461, 0.3449], ["O", 0.3533, 0.2786, 0.8534], ["Hf", 0.4596, 0.9293, 0.9279], ["O", 0.0072, 0.0671, 0.5694], ["O", 0.3114, 0.0854, 0.3277], ["Sr", 0.6284, 0.454, 0.5089], ["O", 0.1594, 0.7336, 0.0148], ["O", 0.7757, 0.7519, 0.2759], ["O", 0.0381, 0.736, 0.5449], ["O", 0.7739, 0.0928, 0.7236], ["O", 0.5105, 0.9513, 0.7717], ["O", 0.1784, 0.2442, 0.5555], ["Sr", 0.9827, 0.2486, 0.5144], ["O", 0.7118, 0.4535, 0.705], ["O", 0.5989, 0.676, 0.1276], ["O", 0.937, 0.919, 0.1722], ["O", 0.3868, 0.7452, 0.3819], ["O", 0.9448, 0.8833, 0.7129], ["Sr", 0.9628, 0.3309, 0.0365], ["Sr", 0.9753, 0.7706, 0.8681], ["Sr", 0.109, 0.6133, 0.6766], ["Sr", 0.1928, 0.1643, 0.935], ["O", 0.3976, 0.7683, 0.8595], ["Hf", 0.9502, 0.0477, 0.0639], ["Sr", 0.5048, 0.379, 0.2424], ["O", 0.9299, 0.3584, 0.6621], ["Hf", 0.6161, 0.1439, 0.3751], ["O", 0.8242, 0.5225, 0.4976], ["Hf", 0.513, 0.6961, 0.9978], ["O", 0.5809, 0.605, 0.8845], ["Hf", 0.001, 0.8915, 0.5679], ["Sr", 0.5204, 0.4499, 0.7675], ["O", 0.8752, 0.8874, 0.4697], ["Sr", 0.3065, 0.428, 0.9925], ["O", 0.5202, 0.5932, 0.6247], ["Sr", 0.1865, 0.7398, 0.4211], ["O", 0.7913, 0.3937, 0.1716], ["O", 0.9924, 0.1559, 0.9438], ["O", 0.8093, 0.3683, 0.9309], ["O", 0.1571, 0.0714, 0.7477], ["Sr", 0.3196, 0.7109, 0.1931], ["O", 0.8475, 0.1476, 0.1317], ["O", 0.062, 0.6241, 0.3154], ["O", 0.5318, 0.0607, 0.9921], ["Sr", 0.4867, 0.1483, 0.687], ["Sr", 0.5762, 0.7485, 0.3142], ["Hf", 0.4618, 0.221, 0.9589], ["O", 0.4183, 0.8454, 0.0752], ["Sr", 0.7424, 0.0095, 0.565], ["O", 0.5881, 0.9732, 0.3228], ["O", 0.3355, 0.0564, 0.5973], ["Sr", 0.1259, 0.0043, 0.3111]]}, "structure_after_r2scan": {"lattice_angstrom": [[12.1, -0.195, -0.007], [-0.195, 12.095, -0.338], [-0.007, -0.338, 12.808]], "sites_fractional": [["O", 0.6158, 0.1955, 0.2332], ["Sr", 0.7323, 0.5715, 0.1676], ["Sr", 0.8595, 0.2725, 0.2867], ["Sr", 0.89, 0.6558, 0.4049], ["Sr", 0.0121, 0.7295, 0.1585], ["O", 0.5643, 0.0808, 0.5185], ["Sr", 0.2901, 0.9155, 0.7426], ["Sr", 0.6949, 0.0122, 0.8752], ["Hf", 0.2488, 0.6831, 0.8961], ["Sr", 0.1349, 0.4499, 0.3744], ["O", 0.186, 0.8388, 0.2365], ["O", 0.1151, 0.0747, 0.1143], ["Sr", 0.2169, 0.916, 0.0646], ["Sr", 0.2199, 0.2465, 0.2018], ["O", 0.2339, 0.5334, 0.8303], ["O", 0.5573, 0.2929, 0.4208], ["O", 0.1588, 0.3455, 0.0598], ["O", 0.417, 0.3268, 0.631], ["Sr", 0.396, 0.5617, 0.4737], ["O", 0.8551, 0.675, 0.0215], ["Sr", 0.7042, 0.2733, 0.0689], ["Hf", 0.8641, 0.4801, 0.6519], ["O", 0.3522, 0.6327, 0.0225], ["O", 0.6043, 0.8352, 0.9428], ["O", 0.5188, 0.3616, 0.0476], ["Sr", 0.7718, 0.5522, 0.8909], ["O", 0.7832, 0.1427, 0.4191], ["Sr", 0.9627, 0.0532, 0.7827], ["O", 0.1731, 0.7609, 0.7833], ["Sr", 0.7729, 0.2748, 0.7845], ["O", 0.1357, 0.9324, 0.4895], ["O", 0.9186, 0.5988, 0.7522], ["Sr", 0.8081, 0.9435, 0.3125], ["O", 0.3245, 0.3957, 0.328], ["Sr", 0.3569, 0.2525, 0.4576], ["O", 0.8766, 0.947, 0.9526], ["O", 0.5845, 0.2343, 0.8426], ["Sr", 0.761, 0.8291, 0.0762], ["O", 0.3088, 0.9946, 0.9153], ["Sr", 0.4697, 0.0584, 0.1774], ["O", 0.2148, 0.5155, 0.5433], ["Sr", 0.4126, 0.9571, 0.4342], ["Sr", 0.5506, 0.7373, 0.7456], ["O", 0.3588, 0.1855, 0.074], ["Sr", 0.2401, 0.3715, 0.6882], ["O", 0.05, 0.2641, 0.337], ["Hf", 0.1681, 0.0747, 0.5926], ["O", 0.5937, 0.5458, 0.3441], ["O", 0.3526, 0.2882, 0.8676], ["Hf", 0.4581, 0.9384, 0.9319], ["O", 0.9893, 0.0564, 0.5831], ["O", 0.3257, 0.089, 0.322], ["Sr", 0.6369, 0.4593, 0.5059], ["O", 0.1343, 0.7386, 0.9975], ["O", 0.7867, 0.7452, 0.2623], ["O", 0.0318, 0.7245, 0.5298], ["O", 0.7759, 0.0866, 0.7335], ["O", 0.5065, 0.9509, 0.7787], ["O", 0.1723, 0.2277, 0.5535], ["Sr", 0.9734, 0.236, 0.5135], ["O", 0.7161, 0.4428, 0.7002], ["O", 0.5714, 0.6908, 0.132], ["O", 0.9353, 0.9294, 0.1711], ["O", 0.3888, 0.7445, 0.3834], ["O", 0.9457, 0.8664, 0.7092], ["Sr", 0.9649, 0.3423, 0.0404], ["Sr", 0.9734, 0.7696, 0.8698], ["Sr", 0.1068, 0.6206, 0.6648], ["Sr", 0.1964, 0.1678, 0.9402], ["O", 0.3949, 0.7701, 0.8669], ["Hf", 0.955, 0.0541, 0.0631], ["Sr", 0.5111, 0.3768, 0.2535], ["O", 0.9415, 0.3467, 0.6716], ["Hf", 0.6231, 0.1459, 0.3831], ["O", 0.8458, 0.4902, 0.5005], ["Hf", 0.5049, 0.7041, 0.9936], ["O", 0.5714, 0.6026, 0.886], ["Hf", 0.9837, 0.8779, 0.5636], ["Sr", 0.5172, 0.4375, 0.7599], ["O", 0.8485, 0.8656, 0.4777], ["Sr", 0.3076, 0.4382, 0.9938], ["O", 0.523, 0.5896, 0.6191], ["Sr", 0.1787, 0.7478, 0.4052], ["O", 0.814, 0.4037, 0.1747], ["O", 0.9944, 0.1576, 0.9456], ["O", 0.8064, 0.3767, 0.9387], ["O", 0.1607, 0.0711, 0.7443], ["Sr", 0.3402, 0.7255, 0.1957], ["O", 0.8572, 0.1609, 0.1279], ["O", 0.0567, 0.6191, 0.3068], ["O", 0.5427, 0.0751, 0.9922], ["Sr", 0.4813, 0.1432, 0.685], ["Sr", 0.5902, 0.7394, 0.3224], ["Hf", 0.4678, 0.2316, 0.9611], ["O", 0.4173, 0.866, 0.0726], ["Sr", 0.7467, 0.0174, 0.5691], ["O", 0.5956, 0.9778, 0.3218], ["O", 0.3276, 0.0352, 0.591], ["Sr", 0.1308, 0.0173, 0.304]]}, "run_times": ["r²SCAN and HSE06 on the channel's crystal in our DFT code (8 atoms): 8 s on 16 vCPUs (Intel Xeon).", "melt and quench of the insulator on the channel with PET-MAD, 10 runs (268 atoms): 705 to 1,721 s each on 16 vCPUs (AMD EPYC, Intel Xeon).", "r²SCAN relaxation of the stack in our DFT code, 10 runs (364 atoms): 323 to 505 s each on 16 vCPUs (AMD EPYC, Intel Xeon).", "melt, quench and vibrations of the glass with PET-MAD, on its energy's gradient, 6 runs (99 atoms): 3,194 to 3,495 s each on 4 vCPUs (AMD EPYC).", "r²SCAN relaxation of the glass in our DFT code, 6 runs (99 atoms): 120 to 532 s each on 16 vCPUs (AMD EPYC).", "levels of the glass in our DFT code, once with HSE06 and twice with dielectric-dependent PBE0, 6 runs (99 atoms): 328 to 472 s each on 16 vCPUs (AMD EPYC)."]}